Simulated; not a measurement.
{"film": "amorphous InGaZnO₄ of low density (5.53 g/cm³)", "defect": "a proton", "series": "Protons in whole cells of amorphous In–Ga–Zn oxides, from film to film", "method": "Plane-wave PAW DFT in our DFT code, at the one k-point (¼, ¼, ¼) and at the film's own fixed lattice. r²SCAN found the structures, with the middle of a smooth cutoff at 330 eV in the searches and then at 540 eV. HSE06, DD-PBE0 and HISS are single points at those structures, at 510 eV. DD-PBE0 has 1/ε∞ = 0.292 of exact exchange, by the film's calculated ε∞, and HISS is a double range-separated hybrid. An even number of electrons was relaxed without spin, and then tested for a lower magnetic state in r²SCAN, but not in the hybrids. \"HSE06, relaxed\" has each structure converged again in HSE06. The search alone was at the k-point (½, ½, ½). A site is named by the metals about its O in the perfect film. The proton was relaxed from three starts on every O, and from more on the lower ones, with no anneal of the film. The hydride was relaxed in holes throughout the cell, and again about the lowest. A minimum or a hop wasn't kept if its atoms that move over 0.5 Å are 20 or more, and form a chain across the cell, and so join their own images. A glass can relax for good when it's disturbed. So at low or limiting minima the defect was undone and the film relaxed, and any gain of over 0.05 eV was added back there, and at each minimum that is nearer to that film than to the first. That test can miss a gain, so a low site may still owe some of its depth to one. It can also find a gain that a form hadn't taken, which puts that form too high. H⁻ was also searched at a few single sites of the same cell, at (¼, ¼, ¼) and with its hops. The lowest of those forms count too where, after tests for a chain and for a gain, they lie clearly under the others in r²SCAN or in a hybrid's single point. At −1, H was also searched throughout the cell as a hydroxyl beside two electrons that metals trap, mostly by drawing two metals together as the O between them made way. That search was at (¼, ¼, ¼), and passed over any form whose undoing left the glass itself lower. Each such form has its own correction for images. It had no hops, so how fast it arises is unknown. Hops between those minima were then tried in rounds, the likeliest to carry the flow first, by nudged elastic bands or from guessed saddles, and each saddle was converged and relaxed down both sides. It gets the lesser of their gains, and lies no lower than either. A converged elastic band also joins its own ends, at its top, and a low one that failed to was run longer, with twice the images. A band can step over a narrow saddle or a gain, or pass through a minimum or a hop that spans the cell, and so may join its ends too low. The search paired only minima whose O lie within 3.5 Å in the perfect film, and tried at most two hops between two O. But the film can shift two O together, so a last stage also allowed pairs whose O lie further apart, and any hop that was guessed to be low. It tried those that were likely to lower the way across, in up to six rounds. The long-range barrier is the top of the lowest way that was found from a site to its own periodic image, over the cell's lowest site, without the zero-point energy. The diffusivity D is that of one defect in equilibrium on the whole periodic network, as the mean of three axes. The search aims at the lowest way in any direction, so D is often that of one channel, which repeats from cell to cell. Rates are from harmonic transition-state theory with quantum modes and no thermal expansion, times Skodje and Truhlar's tunnelling factor for a parabolic barrier. A prefactor is one saddle's rate divided by exp(−barrier/kT), so it includes the zero-point energy, which the barrier leaves out. Every method's rate has r²SCAN's prefactor, in which any other mode within 15 cm⁻¹ of zero counts as 15. The modes are the whole cell's, at the search's settings. A site's share of the time includes its vibrations' free energy, and a rate from the lowest site counts only for that site's share. Only the sites and saddles that matter most were converged at 540 eV, and have their own hybrids and modes. The rest keep the search's energies, moved as those moved on average, though a hybrid can reorder them by a few tenths of an eV. A linear fit of ours, of the hybrids' energies to interatomic distances, then picked any further minima of charge +1 that a hybrid might put under the lowest, and up to three of those were converged too. One was passed over if it lay in another relaxed film, or if its own or a neighbour's undoing showed a gain in r²SCAN, or by that fit one of over half its depth in a hybrid. No value is the fit's. It also picked saddles to converge, where their assumed heights made a hybrid's way across seem too low or too high. A step's free energy is never taken as lower than that of either end. Where unconverged minima more than halved D in that way, the weightiest were converged too. A missed hop would make D too low, and a missed deeper site too high. A real film also has rarer and deeper sites than one cell, and other defects that trap, so fewer defects should move more slowly there. A formation energy has the Fermi level at the same method's conduction edge, with the atoms at rest, counts O from ½O₂ and H from ½H₂, and has Kumagai and Oba's correction for a charge's images, as the mean over the cell's converged structures at that charge. The level is the Fermi level at which the lowest forms that were found at the two charges tie, wherever they lie in the cell. It's counted from that edge, so one in the gap is negative. D at the edge is for the Fermi level at the conduction edge, if the proton freely becomes the cell's lowest hydride or, where that was searched, its lowest hydroxyl beside two trapped electrons, which are assumed not to move. It counts H's own three modes in each. A hydride can in fact hop, which may raise it by several decades where the (+1/−1) level is in the gap, while a lower form at −1 would lower it. In, Ga and Zn count as bonded to O within 2.65, 2.35 and 2.5 Å, and to H within 2.45, 2.2 and 2.25. A bond to O is broken or made if it passes that by 0.15 Å on both sides.", "film's_making": "The film is modelled by 8 cubic, periodic and stoichiometric cells of 168 atoms, with no surface and no hydrogen of their own. A learned potential cooled each from a melt, at 10 K/ps from 1,900 to 700 K, in a swollen box that it then released, which left it less dense, with wider voids. r²SCAN relaxed the cells to zero pressure, though a cube keeps a shear stress of about 1 GPa, and aged them: it put a vacancy (neutral, and +2) or a proton at each O, or a hydride beside each metal atom, relaxed, undid that and relaxed again, and kept any form that was over 0.04 eV lower with no O–O or metal–metal bond. A wider search can still find lower ones. A sputtered or ALD film isn't made so, and its structure may differ.", "known_errors": "In six cells of different compositions, r²SCAN's search went on with more starts at every O and about 70% more hops, but within its limits on which minima it pairs. That moved the barrier by at most 0.04 eV (3%), and D at 300 °C by at most 0.4 of a decade. An anneal by a learned potential, of 32 ps at up to 900 K, then led to a deeper site in two, by 0.12 and 0.18 eV (9 and 15% of the barrier, and about a decade in D), or in all six, by up to 0.5, if changes that span the cell count. In 14 cells the lowest site and the two weightiest saddles were converged again in a cell eight times as large, in r²SCAN at the lower cutoff and with no new search. The heights of 27 saddles moved by 0.12 eV (root mean square; 9% of the mean barrier), and by up to 0.3, while 1 didn't converge. None of those cells was of lowered density. Some of a site's depth in a hybrid may be a gain of the film's that r²SCAN lacks. The remaining tests were of single hops in such films. At the full cutoff and with opposite finite differences, 12 hops' r²SCAN prefactors moved by 0.08 of a decade (root mean square; 20%), but the harmonic approximation itself wasn't tested. At the same structures, 31 r²SCAN barriers differed in VASP by 0.05 eV (root mean square; 6%). Against the RPA at the same structures, 36 barriers of defects with H were on average 12% lower in r²SCAN, and 7 to 8% in HSE06 and DD-PBE0, while HISS's scattered by 12%. For 24 of bare vacancies, the root mean square difference was 5% in HSE06 and DD-PBE0, 10% in r²SCAN and 14% in HISS.", "lab_check": "For H⁺ in crystalline In₂O₃, HSE06's diffusivity at 450 °C was 6 times the measured one, within our bar of 30 times, but its activation energy was 44% (0.21 eV) too high, which misses our bar of 25%. In amorphous InGaZnO₄, HSE06's diffusivity (a geometric mean of eight cells) was off from four measured ones by a factor of 12 (from the logarithms' root mean square), within the bar of 30, being about 12 times too low at 100 °C and 19 times too high at 400. Its activation energy was 54% (0.44 eV) over the slope through those four, which misses the bar of 25%, and the other methods' were 46 to 68% over. The search was widened after the first comparison, in which HSE06 had a factor of 14 and 61%. The four are from one study, by way of a later paper's figure, of films rich in H whose ratio we took to be 1:1:1, and don't lie on one line: deuterium's slope up to 200 °C is 0.89 eV, and H's from 300 °C is 1.29. In crystalline ZnO, where we set no bar as measured slopes disagree, HSE06's diffusivity at 300 °C was about 85 times two measured ones, which traps may lower. Models of films' anneals and transistors' drift that were built on like calculations have missed their tests against measurements.", "cell": {"name": "cell 1", "atoms": "In24 Ga24 Zn24 O96", "side_Å": 13.11, "film's_density_g/cm³": 5.53, "defects_per_cm³": "4e+20"}, "search": "432 relaxations and 378 tried hops (18 of them in the last stage) gave 285 minima and 304 saddles that were kept. Of those, 8 sites and 16 tops were converged at 540 eV and kept, which in r²SCAN at 300 °C have 91% of the defect's time and 72% of the resistance. The main ones are given.", "lowest_sites": [{"site": "O 76 (InGaZn)", "hydrogen": [{"nearest_O_Å": 0.993, "next_O_Å": 1.73, "between_those_O_Å": 2.66, "nearest_O's_metals": "Zn at 2.01 Å (4 O), Ga at 2.08 Å (5 O), In at 2.26 Å (6 O)", "Bader_charge_e": 0.62}], "film's_change": {"furthest_move": "Zn by 0.80 Å", "move_over_0.5_Å": "1 Zn and 1 O", "bonds_broken": "2 Zn–O", "bonds_made": "1 Ga–O and 1 Zn–O"}, "over_the_lowest_eV": {"r²SCAN": 0.0, "HSE06": 0.0, "DD-PBE0": 0.0, "HISS": 0.0, "HSE06, relaxed": 0.0}, "share_of_the_defect's_time_in_r²SCAN": {"100 °C": "24%", "400 °C": "10%"}}, {"site": "O 157 (In2Ga)", "hydrogen": [{"nearest_O_Å": 0.965, "next_O_Å": 2.54, "between_those_O_Å": 3.12, "nearest_O's_metals": "In at 2.19 Å (6 O), In at 2.20 Å (6 O)", "Bader_charge_e": 0.58}], "film's_change": {"furthest_move": "O by 1.40 Å", "move_over_0.5_Å": "3 O", "bonds_broken": "1 In–O and 1 Ga–O", "bonds_made": "2 In–O"}, "over_the_lowest_eV": {"r²SCAN": 0.05, "HSE06": 0.08, "DD-PBE0": 0.07, "HISS": 0.07, "HSE06, relaxed": 0.05}, "share_of_the_defect's_time_in_r²SCAN": {"100 °C": "24%", "400 °C": "24%"}}, {"site": "O 111 (InGa2)", "hydrogen": [{"nearest_O_Å": 0.981, "next_O_Å": 1.92, "between_those_O_Å": 2.86, "nearest_O's_metals": "Ga at 1.87 Å (4 O), In at 2.22 Å (6 O)", "Bader_charge_e": 0.62}], "film's_change": {"furthest_move": "Ga by 0.53 Å", "move_over_0.5_Å": "1 Ga", "bonds_broken": "1 Ga–O", "bonds_made": "1 Ga–O"}, "over_the_lowest_eV": {"r²SCAN": 0.06, "HSE06": 0.11, "DD-PBE0": 0.12, "HISS": 0.15, "HSE06, relaxed": 0.12}, "share_of_the_defect's_time_in_r²SCAN": {"100 °C": "26%", "400 °C": "23%"}}, {"site": "O 134 (Ga3)", "hydrogen": [{"nearest_O_Å": 1.021, "next_O_Å": 1.57, "between_those_O_Å": 2.58, "nearest_O's_metals": "Ga at 1.86 Å (4 O), Ga at 1.92 Å (5 O)", "Bader_charge_e": 0.64}], "film's_change": {"furthest_move": "O by 0.89 Å", "move_over_0.5_Å": "1 O", "bonds_broken": "1 Ga–O"}, "over_the_lowest_eV": {"r²SCAN": 0.06, "HSE06": 0.07, "DD-PBE0": 0.05, "HISS": 0.0, "HSE06, relaxed": 0.08}, "share_of_the_defect's_time_in_r²SCAN": {"100 °C": "2%", "400 °C": "2%"}}], "lowest_way_across_in_r²SCAN": {"steps": 21, "sites": "O 76 (InGaZn), O 152 (In2GaZn), O 127 (InGaZn), O 104 (In3Zn), O 118 (In2Ga), O 79 (In2GaZn), O 142 (In2Zn), O 83 (InGaZn2), O 123 (InGaZn), O 109 (Ga2Zn), O 76 (InGaZn)"}, "limiting_steps": [{"step": "the film rearranges about the defect", "top": "a saddle", "sites": ["In3Zn"], "H_moves_Å": 0.44, "film's_change": {"furthest_move": "Ga by 1.23 Å", "move_over_0.5_Å": "1 Ga, 1 Zn and 1 In", "bonds_broken": "1 Ga–O and 1 Zn–O", "bonds_made": "1 Ga–O and 1 Zn–O"}, "hydrogen": [{"nearest_O_Å": 0.987, "next_O_Å": 1.79, "between_those_O_Å": 2.75, "nearest_O's_metals": "Zn at 2.10 Å (4 O), In at 2.23 Å (6 O), In at 2.33 Å (5 O)", "Bader_charge_e": 0.6}], "atoms_within_3.5_Å_of_the_moving_H_xyz": "H 0.00 0.00 0.00; O -0.04 -0.96 0.22; O 0.02 1.79 0.05; Zn -2.00 -1.32 0.90; Zn -1.32 1.57 1.57; In 0.85 -0.95 2.26; In 0.63 -0.27 -2.55; Ga 1.83 1.92 -0.40; O 2.35 0.35 1.31; O 0.00 0.88 2.91; In 1.17 -2.80 -0.52; O 2.28 1.02 -1.88; O -2.79 -1.20 -0.79; O 2.04 -1.65 -1.97; O -2.81 0.39 1.65; O -0.59 -2.09 -2.62; Zn 1.45 2.01 2.37", "imaginary_wavenumber_cm⁻¹": 118, "over_the_lowest_site_eV": {"r²SCAN": 1.08, "HSE06": 1.06, "DD-PBE0": 1.06, "HISS": 1.09, "HSE06, relaxed": 1.06}, "prefactor_from_r²SCAN's_lowest_site_THz": {"100 °C": 18.0, "200 °C": 18.0, "300 °C": 18.0, "400 °C": 18.0}, "share_of_the_network's_resistance_in_r²SCAN": {"100 °C": "28%", "400 °C": "11%"}}, {"step": "the proton moves to another O", "top": "a saddle", "sites": ["In3Zn", "InGa2"], "H_moves_Å": 2.85, "film's_change": {"furthest_move": "Zn by 1.19 Å", "move_over_0.5_Å": "1 Zn and 1 O", "bonds_broken": "1 Zn–O", "bonds_made": "1 Ga–O and 1 Zn–O"}, "hydrogen": [{"nearest_O_Å": 1.129, "next_O_Å": 1.34, "between_those_O_Å": 2.41, "nearest_O's_metals": "Ga at 1.91 Å (4 O), Ga at 1.91 Å (4 O), In at 2.37 Å (6 O)", "Bader_charge_e": 0.61}], "atoms_within_3.5_Å_of_the_moving_H_xyz": "H 0.00 0.00 0.00; O -0.26 -0.09 -1.10; O 0.41 0.64 1.10; In 1.17 1.77 -0.78; Ga -2.11 0.34 -0.99; In 2.00 -0.78 1.21; O -2.42 0.69 0.75; Zn -1.24 0.71 2.24; O 2.64 0.27 -0.49; O 1.26 -2.54 0.33; Ga 0.39 -0.98 -2.66", "imaginary_wavenumber_cm⁻¹": 657, "over_the_lowest_site_eV": {"r²SCAN": 1.25, "HSE06": 1.33, "DD-PBE0": 1.35, "HISS": 1.42, "HSE06, relaxed": 1.33}, "prefactor_from_r²SCAN's_lowest_site_THz": {"100 °C": 360.0, "200 °C": 180.0, "300 °C": 120.0, "400 °C": 89.0}, "share_of_the_network's_resistance_in_r²SCAN": {"100 °C": "23%", "400 °C": "9%"}}, {"step": "the film rearranges about the defect", "top": "a saddle", "sites": ["In3Zn"], "H_moves_Å": 0.94, "film's_change": {"furthest_move": "Zn by 1.23 Å", "move_over_0.5_Å": "1 Zn", "bonds_broken": "1 Zn–O", "bonds_made": "1 Zn–O"}, "hydrogen": [{"nearest_O_Å": 0.969, "next_O_Å": 2.23, "between_those_O_Å": 3.11, "nearest_O's_metals": "Zn at 2.02 Å (4 O), In at 2.13 Å (5 O), In at 2.16 Å (6 O)", "Bader_charge_e": 0.57}], "atoms_within_3.5_Å_of_the_moving_H_xyz": "H 0.00 0.00 0.00; O -0.06 0.75 0.61; O -0.56 -1.03 -1.89; O 2.09 0.20 -0.78; In 0.66 0.62 -2.19; Zn 1.88 1.28 0.78; In -0.79 -0.41 2.25; O 1.05 -1.38 1.80; In -1.63 2.19 0.27; O -0.82 1.96 -1.77; O -1.50 -2.04 1.17; In 0.33 -2.75 0.36; O -2.79 0.44 -0.21; Ga -2.35 -0.48 -1.74; O 0.20 3.36 0.80; O -1.96 1.37 2.53", "imaginary_wavenumber_cm⁻¹": 65, "over_the_lowest_site_eV": {"r²SCAN": 1.24, "HSE06": 1.22, "DD-PBE0": 1.23, "HISS": 1.22, "HSE06, relaxed": 1.22}, "prefactor_from_r²SCAN's_lowest_site_THz": {"100 °C": 120.0, "200 °C": 130.0, "300 °C": 150.0, "400 °C": 160.0}, "share_of_the_network's_resistance_in_r²SCAN": {"100 °C": "5%", "400 °C": "14%"}}, {"step": "the proton turns on its O", "top": "a saddle", "sites": ["InGaZn"], "H_moves_Å": 2.48, "film's_change": {"furthest_move": "O by 0.52 Å", "move_over_0.5_Å": "1 O"}, "hydrogen": [{"nearest_O_Å": 0.974, "next_O_Å": 1.75, "between_those_O_Å": 2.71, "nearest_O's_metals": "Zn at 1.96 Å (4 O), Ga at 1.99 Å (5 O), In at 2.60 Å (6 O)", "Bader_charge_e": 0.58}], "atoms_within_3.5_Å_of_the_moving_H_xyz": "H 0.00 0.00 0.00; O -0.13 0.91 -0.32; O 0.09 -1.52 0.87; In -1.30 -0.20 1.72; Ga 0.72 0.55 -2.08; Ga 0.39 -2.31 -0.76; O 0.13 -1.19 -2.19; Zn -1.41 2.27 -0.93; O -2.83 -0.69 0.17; O 2.47 0.78 -1.47; O -1.78 1.75 1.97; Zn 1.10 -1.79 2.47; O -0.30 2.02 -2.67; O 0.06 -0.25 3.47", "imaginary_wavenumber_cm⁻¹": 307, "over_the_lowest_site_eV": {"r²SCAN": 1.16, "HSE06": 1.16, "DD-PBE0": 1.16, "HISS": 1.21, "HSE06, relaxed": 1.17}, "prefactor_from_r²SCAN's_lowest_site_THz": {"100 °C": 29.0, "200 °C": 26.0, "300 °C": 25.0, "400 °C": 25.0}, "share_of_the_network's_resistance_in_r²SCAN": {"100 °C": "5%", "400 °C": "2%"}, "sets_the_barrier_in": ["r²SCAN", "HSE06", "DD-PBE0", "HISS", "HSE06, relaxed"]}], "long-range_barrier_eV": {"r²SCAN": 1.16, "HSE06": 1.16, "DD-PBE0": 1.16, "HISS": 1.21, "HSE06, relaxed": 1.17}, "its_range_across_methods": {"eV": 0.05, "percent_of_their_mean": 4}, "that_barrier_plus_the_lowest_site's_formation_energy_eV": {"r²SCAN": 0.17, "HSE06": 0.32, "DD-PBE0": 0.77, "HISS": 0.66, "HSE06, relaxed": 0.36}, "level_(+1/−1)_between_the_lowest_forms,_with_H⁻_alone_at_−1,_from_the_conduction_edge_eV": {"r²SCAN": 0.93, "HSE06": 0.77, "DD-PBE0": 0.3, "HISS": 0.4, "HSE06, relaxed": 0.73}, "that_level_with_the_lower_of_H⁻_and_a_hydroxyl_beside_two_trapped_electrons_eV": {"r²SCAN": 0.53, "HSE06": 0.35, "DD-PBE0": -0.09, "HISS": 0.07, "HSE06, relaxed": 0.31}, "methods_agree_on_that_one's_sign": false, "diffusivity": {"100 °C": {"log10_of_D_in_cm²/s": {"r²SCAN": -16.2, "HSE06": -16.3, "DD-PBE0": -16.5, "HISS": -17.0, "HSE06, relaxed": -16.5}, "range_in_decades": 0.8, "log10_of_D_at_the_edge": {"r²SCAN": -16.2, "HSE06": -16.3, "DD-PBE0": -18.6, "HISS": -17.0, "HSE06, relaxed": -16.5}, "proton's_over_deuteron's_in_r²SCAN": 1.9}, "200 °C": {"log10_of_D_in_cm²/s": {"r²SCAN": -13.1, "HSE06": -13.1, "DD-PBE0": -13.2, "HISS": -13.6, "HSE06, relaxed": -13.3}, "range_in_decades": 0.4, "log10_of_D_at_the_edge": {"r²SCAN": -13.1, "HSE06": -13.1, "DD-PBE0": -14.7, "HISS": -13.6, "HSE06, relaxed": -13.3}, "proton's_over_deuteron's_in_r²SCAN": 1.5}, "300 °C": {"log10_of_D_in_cm²/s": {"r²SCAN": -11.1, "HSE06": -11.0, "DD-PBE0": -11.1, "HSE06, relaxed": -11.1}, "range_in_decades": 0.3, "log10_of_D_at_the_edge": {"r²SCAN": -11.1, "HSE06": -11.0, "HSE06, relaxed": -11.1}, "proton's_over_deuteron's_in_r²SCAN": 1.4}, "400 °C": {"log10_of_D_in_cm²/s": {"r²SCAN": -9.7, "HSE06": -9.6, "DD-PBE0": -9.6, "HISS": -9.8, "HSE06, relaxed": -9.6}, "range_in_decades": 0.3, "log10_of_D_at_the_edge": {"r²SCAN": -9.7, "HSE06": -9.6, "DD-PBE0": -10.3, "HISS": -9.8, "HSE06, relaxed": -9.6}, "proton's_over_deuteron's_in_r²SCAN": 1.3}}, "Arrhenius_fit_of_D": {"activation_energy_eV": {"r²SCAN": 1.09, "HSE06": 1.12, "DD-PBE0": 1.14, "HISS": 1.2, "HSE06, relaxed": 1.14}, "log10_of_D0_in_cm²/s": {"r²SCAN": -1.5, "HSE06": -1.2, "DD-PBE0": -1.1, "HISS": -0.9, "HSE06, relaxed": -1.1}}, "notes": ["The defect was undone at 78 minima of charge +1, and the film gained under 0.05 eV at each.", "At 2 of the converged sites and tops the run in relaxed HSE06 failed or moved away, so the HSE06 single point stands in, plus the others' mean change on relaxing."], "run_times": ["rough r²SCAN relaxations of a search, in our DFT code, 68 runs (168 atoms): 7 to 18 s each on one H200.", "rough r²SCAN searches for saddles, from guesses or nudged elastic bands, with their descents, in our DFT code, 119 runs (169 atoms): 28 to 158 s each on one H200.", "rough r²SCAN relaxations of a search, in our DFT code (168 atoms): 12 s on one H100.", "rough r²SCAN searches for saddles, from guesses or nudged elastic bands, with their descents, in our DFT code (169 atoms): 87 s on one H100.", "rough r²SCAN searches for saddles, from guesses or nudged elastic bands, with their descents, in our DFT code, 18 runs (169 atoms): 101 to 716 s each on 8 vCPUs (AMD EPYC, Intel Xeon).", "rough r²SCAN relaxations of a search, in our DFT code, 15 runs (168 atoms): 27 to 125 s each on 8 vCPUs (AMD EPYC, Intel Xeon).", "r²SCAN relaxation and single point, in our DFT code, 8 runs (169 atoms): 13 to 22 s each on one H200.", "single points in HSE06, DD-PBE0, HISS, with the search for lower states, in our DFT code, 19 runs (169 atoms): 38 to 67 s each on one H200.", "HSE06 relaxation and single point, in our DFT code, 8 runs (169 atoms): 21 to 28 s each on one H200.", "the whole cell's rough r²SCAN force constants, by finite differences, in our DFT code, 6 runs (169 atoms): 143 to 179 s each on one H100.", "the whole cell's rough r²SCAN force constants, by finite differences, in our DFT code, 18 runs (169 atoms): 126 to 185 s each on one H200.", "r²SCAN saddle search and single point, in our DFT code, 11 runs (169 atoms): 13 to 18 s each on one H200.", "HSE06 saddle search and single point, in our DFT code, 10 runs (169 atoms): 27 to 115 s each on one H200.", "the molecule H₂ in each method, in our DFT code (2 atoms): 53 s on one H200.", "r²SCAN saddle search and single point, in our DFT code, 5 runs (169 atoms): 201 to 541 s each on 8 vCPUs (AMD EPYC, Intel Xeon).", "single points in HSE06, DD-PBE0, HISS, with the search for lower states, in our DFT code, 5 runs (169 atoms): 40 to 47 s each on one H100.", "HSE06 saddle search and single point, in our DFT code, 5 runs (169 atoms): 31 to 35 s each on one H100."]}